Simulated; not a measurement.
{"formula": "Ba2Au5Sn3", "space_group": "Ibam", "property": "Bader charges", "method": {"name": "r²SCAN, with Bader's analysis of the density", "program": "our DFT code", "known_error": "In our tests on over 100 crystals, our DFT code's and VASP's mean charges of an element differed by 0.01 e in the median, and by about 0.3 e at most, in perchlorates, where our DFT code's match a calculation with all the electrons."}, "notes": ["Sites are numbered by element in the order of the structure's list, and are given only where an element's atoms differ by 0.05 e or more.", "A Bader charge is not an oxidation state: in a salt it's usually smaller, and in an alloy it also counts how the atoms share the space.", "Our own script averages the atoms' charges, and gives any maximum of the density on a bond between two like atoms of a non-metal or metalloid to those atoms.", "Electrons between the atoms, as in an electride, count as an atom's unless the density has a maximum there.", "The values leave out spin–orbit coupling."], "values": {"mean_charges_e": {"Ba": 1.36, "Au": -0.78, "Sn": 0.39}, "charges_of_unlike_sites_e": {"Au1": -0.9, "Au2": -0.64, "Au3": -0.85, "Sn1": 0.43, "Sn2": 0.37}, "mean_basin_volumes_Å3": {"Ba": 26.6, "Au": 27.0, "Sn": 23.2}}, "structure": {"cell": {"a": 11.191, "b": 13.341, "c": 6.909}, "sites": [["Ba", "8j", 0.2343, 0.1287, 0], ["Au", "4a", 0, 0, 0.25], ["Au", "8g", 0, 0.2685, 0.25], ["Au", "8j", 0.147, 0.3893, 0], ["Sn", "4b", 0.5, 0, 0.25], ["Sn", "8j", 0.1121, 0.8664, 0]], "relaxed_in": "r²SCAN", "starting_structure": "a calculated one from the Alexandria database"}, "ground_state": {"method": "r²SCAN", "program": "our DFT code", "energy_above_hull_meV_per_atom": 12, "magnetic_order": "none"}, "run_times": {"this_property": ["Our DFT code, r²SCAN single point with Bader charges (20 atoms, 192 k-points): 20 s on 16 vCPUs (AMD EPYC)."]}}